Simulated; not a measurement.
{"formula": "V14WMo", "space_group": "Cmmm", "property": "electric field gradients and quadrupole couplings", "method": {"name": "r²SCAN", "program": "dft", "known_error": "In our tests on 74 crystals, none a known magnet or with a U, 83 quadrupole couplings lay typically 10% from the measured ones, but small ones can be far off, and in four salts with nearly degenerate d orbitals Fe's Mössbauer splittings were mostly 1.6 to 3 times too large."}, "notes": ["Spin–orbit coupling is left out, which can move the gradients at and beside W. In our tests it moved some heavy elements' by next to nothing, and Bi's in Bi₂Se₃ by over half.", "The gradients are those of the magnetic state, whose order, uneven filling of the orbitals or slight distortion can give a site a gradient or an asymmetry that the structure's symmetry forbids. An NQR line leaves out the hyperfine field of that order, which would split it."], "caution": "Some of these results are doubtful; see the notes after them.", "values": {"sites": null}, "structure": {"cell": {"a": 6.046, "b": 8.568, "c": 8.455}, "sites": [["V", "2a", 0, 0, 0], ["V", "2b", 0.5, 0, 0], ["V", "4e", 0.25, 0.25, 0], ["V", "4f", 0.25, 0.25, 0.5], ["V", "8n", 0, 0.2509, 0.242], ["V", "8o", 0.2494, 0, 0.2475], ["W", "2c", 0.5, 0, 0.5], ["Mo", "2d", 0, 0, 0.5]], "relaxed_in": "r²SCAN", "starting_structure": "a calculated one from the Alexandria database"}, "ground_state": {"method": "r²SCAN", "program": "dft", "energy_above_hull_meV_per_atom": 13, "magnetic_order": "antiferromagnetic"}, "notes_on_the_results": {"notes": ["The gradients are for atoms at rest. Vzz is the tensor's principal value of largest size, in 10²¹ V/m², and η its asymmetry. C_Q is the size of eQVzz/h, for ⁵¹V, which has spin 7/2 and Q = −52 mb (Stone, IAEA, INDC(NDS)-0833, 2021). A site's number counts its element's sites in the structure's order. None is given as a value, since a gradient at V didn't settle.", "The gradient at V1 didn't settle, since its Vzz of about −0.19 changes by 0.11 on a coarser mesh of k-points.", "At V2, Vzz = −0.78 towards a neighbouring V and η = 0.69, so ⁵¹V has C_Q = 0.979 MHz and its highest NQR line at 0.199 MHz. A coarser mesh of k-points changes it by 7%.", "At V3, Vzz = −1.31 to −0.55 and η = 0.19 to 0.81, so ⁵¹V has C_Q = 0.70 to 1.64 MHz and its highest NQR line at 0.149 to 0.327 MHz. A coarser mesh of k-points changes it by 7%.", "At V4, Vzz = −1.98 to −1.53 and η = 0.19 to 0.31, so ⁵¹V has C_Q = 1.93 to 2.49 MHz and its highest NQR line at 0.409 to 0.531 MHz. A coarser mesh of k-points changes it by 6%.", "At V5, Vzz = +0.36 at 48° to its shortest bond (to V) and η = 0.63, so ⁵¹V has C_Q = 0.451 MHz and its highest NQR line at 0.093 MHz. A coarser mesh of k-points changes it by 18%.", "At V6, Vzz = −0.91 at 20° to its shortest bond (to V) and η = 0.84, so ⁵¹V has C_Q = 1.14 MHz and its highest NQR line at 0.226 MHz. A coarser mesh of k-points changes it by 6%.", "By Löwdin's projections, V3's d orbitals hold 4.05 electrons, and dxy + dx²−y² − (dxz + dyz)/2 − dz² is +0.01, with z along the axis of Vzz; V4's d orbitals hold 3.98 electrons, and dxy + dx²−y² − (dxz + dyz)/2 − dz² is −0.05, with z along the axis of Vzz; V6's d orbitals hold 4.00 electrons, and dxy + dx²−y² − (dxz + dyz)/2 − dz² is −0.04, with z along the axis of Vzz. These counts move charge from anions to cations, so they compare only between sites with like neighbours, and to about 0.03 electron. A positive imbalance makes Vzz more positive, but uneven p orbitals, which aren't counted, often outweigh it.", "Vzz at other sites: W −2.21, Mo −1.72. Vzz at W is unsure, since it changes much with the k-points.", "At another element's site that isn't called unsure, a coarser mesh of k-points may change the gradient by up to a quarter, or by 0.04 × 10²¹ V/m² where it is small.", "The remaining notes are on the crystal's structure and ground state.", "Only some starts reach its moments, and DFT often gives such a metal moments that the real one lacks, so this one's may not be real.", "In its magnetic order, a distortion strains the crystal by up to 0.6%, which is averaged out in the structure that is given."]}, "run_times": {"this_property": ["r²SCAN single point with electric field gradients, 2 runs (32 atoms, spin-polarised): 5.1 min (128 k-points) and 8.6 min (240 k-points) on 16 vCPUs (AMD EPYC).", "r²SCAN single point (32 atoms, 480 k-points, spin-polarised): 21 min on 16 vCPUs (AMD EPYC).", "Together these used 9.3 vCPU-hours."]}}